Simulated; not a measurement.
{"formula": "ZnPdGaO4", "space_group": "C2/m", "property": "phonon spectrum", "method": {"name": "harmonic phonons by finite displacements in r²SCAN", "program": "The DFT code for the forces and phonopy 4.13 for the interpolation, with our own scripts for the force constants and sums", "known_error": "In our tests on crystals that r²SCAN makes magnetic metals, the highest optical frequency at Γ, without any longitudinal shift, was typically 4% from the measured one and at worst 19% (12 crystals), but it gave a stable ferromagnet (hcp Co) a large imaginary mode in two programs."}, "notes": ["The force constants are from frozen waves at 6 distinct wavevectors, on a superlattice that is at least 11 Å across.", "The electrons are smeared by 0.15 eV, which weakens any anomaly that comes from the Fermi surface.", "The sums over the modes are given whether or not the crystal survives to each temperature, and leave out anharmonicity, thermal expansion, the electrons' part and the spins' part.", "The k-points can move a metal's low modes far: in our tests a denser mesh raised one by half in one metal, and made a large imaginary one real in another.", "The spectrum is that of this magnetic state, and weak moments that the real metal lacks could hide an instability.", "An instability that the Fermi surface causes between the calculated wavevectors could be missed, as could a weak one to a uniform strain.", "The Debye temperature is that of a Debye spectrum with the same mean frequency, and can lie far from the usual one, which rests on the sound waves.", "The dispersion's lines are in the reciprocal axes of the conventional cell, and run from Γ up to the wave that doubles the primitive cell. A point with * is interpolated, which is least sure for the lowest branches, and can make a real mode imaginary.", "Wavevectors q are in the reciprocal axes of the conventional cell.", "The remaining notes are on the crystal's structure and ground state.", "Without a U, r²SCAN can turn an insulating oxide or halide with moments into a metal.", "r²SCAN can give a metal moments that are too large, or that the real one lacks, and can choose the wrong order."], "caution": "Some of these results are doubtful; see the notes after them.", "values": {"has_imaginary_modes": false, "highest_frequency_cm-1": 654, "optical_frequencies_at_gamma_cm-1": [129, 136, 149, 154, 156, 159, 163, 166, 177, 199, 223, 227, 269, 271, 276, 289, 300, 326, 333, 356, 375, 382, 385, 386, 427, 433, 466, 472, 487, 508, 526, 542, 547, 560, 575, 578, 587, 648, 654], "frequencies_at_zone_boundary_cm-1": {"q = (1/2, 1/2, 0)": [51, 87, 108, 114, 126, 147, 153, 160, 174, 177, 184, 203, 206, 212, 224, 247, 261, 295, 300, 315, 334, 349, 366, 370, 382, 405, 438, 450, 451, 463, 468, 480, 498, 520, 528, 537, 568, 575, 582, 596, 635, 654], "q = (0, 0, 1/2)": [80, 86, 89, 114, 131, 145, 151, 157, 167, 170, 190, 198, 200, 212, 235, 237, 247, 257, 291, 310, 328, 353, 372, 387, 398, 406, 420, 436, 438, 450, 484, 487, 496, 515, 516, 531, 565, 568, 572, 612, 642, 654], "q = (1, 0, 1/2)": [81, 89, 102, 109, 143, 150, 154, 154, 187, 189, 195, 202, 208, 211, 242, 250, 252, 257, 315, 330, 341, 355, 392, 398, 399, 415, 416, 420, 420, 422, 478, 486, 502, 504, 522, 557, 562, 574, 600, 612, 619, 652], "q = (1/2, 1/2, 1/2)": [101, 111, 112, 117, 150, 151, 151, 163, 171, 184, 191, 193, 208, 209, 227, 236, 244, 280, 288, 330, 343, 352, 384, 396, 412, 422, 424, 442, 447, 466, 473, 474, 504, 511, 532, 550, 558, 563, 587, 591, 634, 639], "q = (1, 0, 0)": [103, 105, 118, 125, 146, 149, 156, 156, 166, 172, 185, 194, 199, 213, 222, 223, 244, 267, 298, 323, 343, 354, 357, 389, 394, 408, 415, 427, 438, 442, 497, 507, 510, 512, 528, 548, 563, 572, 578, 607, 624, 644]}, "dispersion_cm-1": {"(ζ, 0, 0)": {"ζ = 0": [0, 0, 0, 129, 136, 149, 154, 156, 159, 163, 166, 177, 199, 223, 227, 269, 271, 276, 289, 300, 326, 333, 356, 375, 382, 385, 386, 427, 433, 466, 472, 487, 508, 526, 542, 547, 560, 575, 579, 587, 648, 654], "ζ = 1/2*": [69, 69, 118, 129, 130, 145, 149, 159, 161, 169, 178, 184, 191, 198, 225, 261, 268, 270, 304, 319, 324, 343, 354, 371, 386, 396, 407, 425, 453, 461, 470, 497, 504, 519, 523, 558, 563, 575, 581, 590, 640, 651], "ζ = 1": [103, 105, 118, 125, 146, 149, 156, 156, 166, 172, 185, 194, 199, 213, 222, 223, 244, 267, 298, 323, 343, 354, 357, 389, 394, 408, 415, 427, 438, 442, 497, 507, 510, 512, 528, 548, 563, 572, 578, 607, 624, 644]}, "(0, ζ, 0)": {"ζ = 0": [0, 0, 0, 129, 136, 149, 154, 156, 159, 163, 166, 177, 199, 223, 227, 269, 271, 276, 289, 300, 326, 333, 356, 375, 382, 385, 386, 427, 433, 466, 472, 487, 508, 526, 542, 547, 560, 575, 579, 587, 648, 654], "ζ = 1/2*": [54, 94, 124, 136, 141, 143, 146, 154, 156, 162, 170, 195, 199, 213, 244, 255, 268, 284, 311, 315, 320, 344, 356, 377, 386, 416, 431, 449, 456, 464, 465, 487, 491, 504, 552, 560, 562, 571, 573, 584, 640, 647], "ζ = 1": [103, 105, 118, 125, 146, 149, 156, 156, 166, 172, 185, 194, 199, 213, 222, 223, 244, 267, 298, 323, 343, 354, 357, 389, 394, 408, 415, 427, 438, 442, 497, 507, 510, 512, 528, 548, 563, 572, 578, 607, 624, 644]}, "(0, 0, ζ)": {"ζ = 0": [0, 0, 0, 129, 136, 149, 154, 156, 159, 163, 166, 177, 199, 223, 227, 269, 271, 276, 289, 300, 326, 333, 356, 375, 382, 385, 386, 427, 433, 466, 472, 487, 508, 526, 542, 547, 560, 575, 579, 587, 648, 654], "ζ = 1/4*": [46, 48, 105, 121, 135, 136, 156, 158, 167, 170, 172, 177, 188, 213, 230, 261, 262, 274, 289, 322, 322, 333, 365, 368, 387, 391, 423, 429, 432, 460, 474, 486, 504, 521, 528, 540, 563, 569, 577, 601, 647, 652], "ζ = 1/2": [80, 86, 89, 114, 131, 145, 151, 157, 167, 170, 190, 198, 200, 212, 235, 237, 247, 257, 291, 310, 328, 353, 372, 387, 398, 406, 420, 436, 438, 450, 484, 487, 496, 515, 516, 531, 565, 568, 572, 612, 642, 654]}}, "density_of_states": {"bin_width_cm-1": 40, "percent_of_modes": [0, 2, 5, 12, 9, 8, 6, 5, 7, 6, 7, 7, 7, 5, 8, 3, 3]}, "mean_frequency_cm-1": 343, "mean_frequency_by_element_cm-1": {"Zn": 177, "Pd": 233, "Ga": 221, "O": 442}, "debye_temperature_of_the_mean_frequency_K": 658, "widest_gap_cm-1": 7, "branch_groups": [{"branches": 40, "range_cm-1": [0, 612], "kinetic_energy_percent": {"O": 55, "Pd": 15, "Zn": 15, "Ga": 15}}, {"branches": 2, "range_cm-1": [619, 654], "kinetic_energy_percent": {"O": 94}}], "zero_point_energy_meV_per_atom": 63.8, "vibrational_free_energy_meV_per_atom": {"50 K": 64, "100 K": 62, "200 K": 54, "298 K": 38, "600 K": -48, "1000 K": -219}, "vibrational_entropy_J_per_K_mol_atoms": {"50 K": 1.0, "100 K": 4.3, "200 K": 12.2, "298 K": 19.3, "600 K": 34.4, "1000 K": 46.7}, "isochoric_heat_capacity_J_per_K_mol_atoms": {"50 K": 2.5, "100 K": 7.6, "200 K": 15.4, "298 K": 19.5, "600 K": 23.3, "1000 K": 24.3}, "isochoric_specific_heat_at_298_K_J_per_g_K": 0.446, "mean_on_site_force_constant_N_per_m": {"Zn": 145, "Pd": 450, "Ga": 246, "O": 201}, "rms_displacement_along_one_axis_at_298_K_Å": {"Zn": 0.078, "Pd": 0.061, "Ga": 0.071, "O": 0.078}, "rms_displacement_along_one_axis_at_0_K_Å": {"Zn": 0.041, "Pd": 0.031, "Ga": 0.037, "O": 0.053}, "rms_displacement_by_axis_at_298_K_Å": {"Zn": {"a": 0.072, "b": 0.081, "c": 0.078}, "Pd": {"a": 0.058, "b": 0.06, "c": 0.064}, "Ga": {"a": 0.063, "b": 0.075, "c": 0.069}, "O": {"a": 0.072, "b": 0.082, "c": 0.08}}}, "structure": {"cell": {"a": 10.256, "b": 6.074, "c": 6.03, "beta": 125.04}, "sites": [["Zn", "4i", 0.3789, 0, 0.6223], ["Pd", "4e", 0.25, 0.25, 0], ["Ga", "2a", 0, 0, 0], ["Ga", "2c", 0, 0, 0.5], ["O", "4i", 0.2276, 0, 0.7138], ["O", "4i", 0.236, 0, 0.2144], ["O", "8j", 0.0091, 0.2236, 0.7611]], "relaxed_in": "r²SCAN", "starting_structure": "a calculated one from the Alexandria database"}, "ground_state": {"method": "r²SCAN", "program": "dft", "energy_above_hull_meV_per_atom": 84, "magnetic_order": "antiferromagnetic"}, "notes_on_the_results": {"notes": ["The zone's boundary is listed only where a wave doubles the cell. The softest mode there has 39% of its kinetic energy on Ga, 26% on O, 23% on Pd and 12% on Zn. Ga moves furthest.", "It's calculated as a metal, without LO–TO splitting, so if the real crystal has a gap, the top of each band of modes may be too low.", "The forces are those of its calculated antiferromagnetic order at 0 K.", "The remaining notes are on the crystal's structure and ground state.", "The crystal's relaxation began in space group Imma with 14 atoms in the primitive cell, and didn't keep that symmetry."]}, "run_times": {"this_property": ["r²SCAN single point, 120 runs (spin-polarised): from 16 s (28 atoms, 144 k-points) to 4.4 min (56 atoms, 72 k-points) on 16 vCPUs, summing to 3.5 h.", "phonopy, phonon spectrum and thermal properties from given force constants (14 atoms): 2 s on 4 vCPUs (AMD EPYC).", "phonopy, phonon density of states from given force constants (14 atoms): 2 s on 4 vCPUs (AMD EPYC).", "phonopy, phonon dispersion from given force constants (14 atoms): 1 s on 4 vCPUs (AMD EPYC).", "Together these used 56 vCPU-hours."]}}